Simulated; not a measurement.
{"material": "amorphous SiO₂/largely crystalline HfO₂ with an oxide layer of 75% W and 25% Sr", "family": "dipole layers between amorphous silica and largely crystalline hafnia", "design": {"dopant": "W", "codopant": "Sr", "share": 25}, "added_cations_1e14_per_cm2": {"Sr": 1.81, "W": 5.44}, "method": "Learned potentials made this structure. NEP89 quenched the two films, and PET-MAD relaxed them, and then, with every mass set to 25 u, melted the middle of the stack at 5000 K, held it at 3200 K for 4.5 ps, cooled it to 1400 K in 9 ps and then to 100 K, and relaxed it. r²SCAN at 500 eV (PAW, Γ point, dipole correction) then relaxed it for up to 12 steps, towards 0.12 eV/Å. Atoms tagged 0 stayed where the potentials put them, and those tagged 2 moved as one body. The undoped stacks' and crystalline oxides' values were calculated beforehand in the DFT code, with the same PAW files. A threshold shift is the vacuum step of a blank, which is the same stack with a layer of HfO₂, less this stack's.", "check_against_measurements": "This method missed its check: for six elements, differences between mean shifts were 0.32 V off, where 0.25 was allowed and predicting no change gives 0.44. That supports a large change's direction, and not its size. The other quantities are unchecked. Measured with Sr alone, in other stacks: the most negative of five caps of unknown dose (Kirsch et al., Applied Physics Letters, 2008), whose shifts were 0.25 to 0.6 V in size (Sivasubramani et al., VLSI Symposium 2007). No measured shift was compared for W.", "limits": "There is no silicon channel, gate metal or fixed charge, and the layer was put at the interface by hand. The potentials have no explicit long-range electrostatics. PET-MAD's energies favour large dipoles more than r²SCAN's do, so it probably exaggerates differences between layers. The slab's free faces can set its gap. The melt's height is fixed by an assumed volume for each oxide, which the added thickness mostly repeats.", "note": "This is one small glass. Its step scatters from glass to glass by 0.6 to 1.2 V, depending on the layer, so only the mean of many is a prediction. A state's shares are as the DFT code divides it among the atoms, and another division would give other shares.", "zero_of_the_shifts": "The blank only adds HfO₂ to HfO₂, which should shift nothing, yet its vacuum step lies 0.26 ± 0.05 V from that of the stack with no layer, for an unknown cause. So the zero of these shifts is unsure by about that much, and those from the blank were mostly more negative than the measured ones.", "threshold_shift_of_all_cells_V": {"mean": -0.501, "standard_error": 0.077, "cells": 128, "mean_from_the_stack_with_no_layer": -0.236}, "r2SCAN": {"vacuum_step_hafnia_less_silica_eV": -0.885, "slab_gap_eV": 3.257, "highest_filled_state_shares": {"O": 0.94, "Si": 0.05, "Hf": 0.0, "W": 0.0, "Sr": 0.01}, "lowest_empty_state_shares": {"O": 0.41, "Si": 0.0, "Hf": 0.03, "W": 0.56, "Sr": 0.0}, "threshold_shift_V": -0.976, "largest_force_left_eV_per_angstrom": 0.074, "dopants": {"Sr": {"effective_coordination_number": 4.73, "oxygen_bond_angstrom": 2.496, "share_of_its_oxygens_on_Si": 0.25, "share_of_its_oxygens_on_Hf": 0.25}, "W": {"effective_coordination_number": 4.29, "oxygen_bond_angstrom": 1.81, "share_of_its_oxygens_on_Si": 0.04, "share_of_its_oxygens_on_Hf": 0.56}}, "Si_O_Si_bridges": 47, "oxygens_on_one_Si": 2, "O_O_bonds": 0}, "structure_from_the_learned_potentials": {"cell_angstrom": [10.5, 10.5, 30.0], "elements": "O O O O Si O Si O O O O O Si O O Si Si Si O Si Si O O O Si O Si O O Si O O O Si O O O O O Si Si O O Si O O O O O Si Si O O O O O O Si Si O Si O O O Si Si O O Si O O Si O Hf Hf O O O O O O O O O O O O Hf O O Hf Hf O O O Hf Hf O O Hf O Hf Hf O Hf Hf Hf Hf O O Hf O Hf O O O O O O O O O O Hf O O O O Hf Hf Hf Hf O O O O Hf O Hf O O Hf O O W W W W O O O O O O O O O Sr W O O O O O Sr O O O W O O O", "tags": "0100111100100001010001101111000100100000111011001000101111110001101011012121122222111221122212221112111211211122221211112111212221121222222121111111111111111111111111111111", "positions_angstrom": [[7.958, 3.794, 7.484], [6.069, 8.481, 9.913], [5.118, 6.359, 5.184], [9.864, 5.05, 5.933], [2.885, 9.739, 9.358], [0.809, 2.82, 9.637], [3.417, 4.548, 10.738], [2.011, 2.644, 16.969], [9.252, 0.925, 7.635], [0.346, 1.408, 5.502], [4.878, 4.097, 11.368], [6.62, 9.999, 7.498], [1.799, 3.466, 8.446], [5.679, 4.941, 7.273], [5.818, 0.955, 5.325], [0.286, 7.591, 11.831], [1.825, 1.175, 6.18], [6.015, 8.491, 11.544], [1.164, 7.209, 6.391], [4.845, 2.131, 5.876], [5.746, 4.946, 5.64], [6.548, 3.592, 9.533], [6.777, 2.21, 11.734], [1.703, 10.051, 6.185], [0.928, 1.335, 10.28], [4.61, 7.913, 12.22], [8.113, 6.308, 11.601], [7.465, 4.822, 11.721], [5.318, 7.782, 7.514], [0.31, 5.913, 6.965], [3.46, 8.271, 5.839], [2.283, 4.234, 11.766], [8.858, 8.914, 8.664], [5.643, 9.071, 8.447], [2.87, 8.844, 10.682], [2.117, 8.838, 8.264], [7.311, 4.863, 5.175], [4.976, 3.59, 5.124], [1.847, 2.175, 7.468], [2.095, 8.552, 6.666], [9.411, 7.492, 9.222], [10.456, 9.07, 12.372], [7.755, 0.51, 9.924], [9.296, 1.217, 6.006], [6.68, 8.148, 17.223], [3.168, 3.897, 9.227], [4.357, 10.012, 8.765], [9.771, 6.56, 7.99], [8.268, 6.688, 10.038], [6.4, 3.652, 7.957], [5.002, 7.804, 5.914], [8.697, 2.614, 5.43], [0.196, 7.647, 10.21], [8.28, 0.032, 5.456], [10.313, 0.257, 9.806], [8.728, 0.564, 12.43], [3.546, 6.2, 10.521], [8.977, 0.024, 8.947], [7.4, 0.723, 11.508], [1.818, 7.17, 12.309], [6.719, 10.214, 5.861], [3.318, 1.574, 5.602], [5.481, 2.404, 7.386], [0.748, 1.199, 11.905], [10.272, 0.145, 12.687], [8.514, 4.124, 5.988], [2.327, 0.682, 9.783], [6.064, 8.851, 5.236], [6.412, 3.69, 11.129], [7.098, 7.45, 12.215], [1.253, 4.799, 7.697], [3.207, 7.474, 11.433], [6.208, 2.427, 23.053], [3.668, 2.506, 20.73], [7.673, 2.425, 24.445], [10.21, 2.565, 15.565], [4.979, 4.076, 21.148], [0.955, 5.927, 23.056], [0.955, 9.432, 23.052], [0.958, 2.43, 23.062], [8.931, 9.44, 22.855], [3.719, 7.681, 24.811], [4.605, 2.545, 16.185], [4.406, 3.157, 18.805], [0.177, 0.867, 17.319], [6.525, 4.173, 24.875], [3.682, 9.442, 22.856], [0.753, 0.566, 19.329], [1.862, 2.157, 19.979], [3.717, 4.179, 24.822], [5.095, 7.676, 23.346], [7.678, 5.924, 24.444], [2.352, 0.002, 16.104], [1.28, 7.68, 24.864], [8.933, 2.428, 22.863], [5.089, 0.678, 23.345], [3.584, 5.891, 20.758], [9.859, 7.325, 17.576], [9.995, 2.454, 19.164], [10.339, 0.68, 23.347], [3.496, 4.93, 16.015], [6.108, 7.512, 19.455], [8.538, 9.589, 20.827], [6.53, 7.675, 24.871], [8.764, 5.952, 20.761], [0.54, 7.827, 19.386], [7.678, 9.429, 24.441], [0.843, 4.009, 19.751], [5.809, 4.474, 14.315], [4.043, 8.289, 16.101], [2.427, 5.927, 24.441], [6.205, 9.427, 23.056], [2.426, 2.429, 24.45], [8.965, 4.179, 24.819], [2.38, 4.299, 21.034], [1.273, 0.677, 24.874], [10.09, 0.752, 21.158], [2.869, 0.114, 18.741], [7.449, 5.95, 19.122], [4.423, 8.677, 18.791], [8.964, 0.677, 24.82], [7.474, 2.647, 18.78], [2.328, 7.254, 20.25], [3.478, 9.38, 20.518], [6.522, 0.678, 24.87], [6.808, 9.637, 19.398], [3.715, 0.68, 24.818], [1.277, 4.181, 24.876], [10.342, 7.68, 23.343], [8.587, 2.379, 20.752], [6.292, 4.237, 19.335], [10.341, 4.177, 23.35], [9.751, 9.508, 19.216], [8.932, 5.93, 22.859], [8.969, 7.681, 24.812], [3.685, 5.925, 22.859], [2.426, 9.432, 24.44], [3.682, 2.432, 22.864], [5.09, 4.174, 23.35], [4.905, 5.881, 19.236], [6.206, 5.923, 23.06], [9.02, 2.264, 17.28], [1.824, 8.342, 17.764], [4.392, 0.657, 21.089], [1.034, 1.307, 15.511], [9.508, 5.96, 16.482], [3.284, 3.773, 17.345], [6.043, 3.52, 15.768], [2.128, 2.165, 14.462], [10.056, 4.084, 21.283], [0.161, 0.232, 14.273], [6.36, 10.029, 11.975], [1.508, 9.525, 20.416], [7.582, 4.185, 20.925], [7.53, 0.786, 21.082], [7.545, 2.572, 15.757], [10.024, 7.703, 21.212], [1.82, 4.513, 13.964], [6.662, 9.896, 17.614], [6.124, 4.677, 17.128], [4.823, 7.708, 21.166], [10.408, 5.836, 19.535], [8.073, 6.29, 15.512], [5.143, 0.055, 17.033], [5.728, 6.823, 15.197], [2.293, 4.824, 18.46], [7.543, 7.715, 20.884], [9.61, 6.518, 12.292], [3.211, 9.339, 17.27], [8.033, 0.352, 17.031], [0.345, 5.825, 15.361], [9.346, 4.349, 17.325]]}, "structure_after_r2SCAN": {"cell_angstrom": [10.5, 10.5, 30.0], "elements": "O O O O Si O Si O O O O O Si O O Si Si Si O Si Si O O O Si O Si O O Si O O O Si O O O O O Si Si O O Si O O O O O Si Si O O O O O O Si Si O Si O O O Si Si O O Si O O Si O Hf Hf O O O O O O O O O O O O Hf O O Hf Hf O O O Hf Hf O O Hf O Hf Hf O Hf Hf Hf Hf O O Hf O Hf O O O O O O O O O O Hf O O O O Hf Hf Hf Hf O O O O Hf O Hf O O Hf O O W W W W O O O O O O O O O Sr W O O O O O Sr O O O W O O O", "tags": "0100111100100001010001101111000100100000111011001000101111110001101011012121122222111221122212221112111211211122221211112111212221121222222121111111111111111111111111111111", "positions_angstrom": [[7.958, 3.794, 7.484], [6.068, 8.477, 9.902], [5.118, 6.359, 5.184], [9.864, 5.05, 5.933], [2.881, 9.753, 9.353], [0.788, 2.826, 9.616], [3.391, 4.597, 10.735], [1.919, 3.054, 16.676], [9.252, 0.925, 7.635], [0.346, 1.408, 5.502], [4.849, 4.135, 11.35], [6.62, 9.999, 7.498], [1.799, 3.466, 8.446], [5.679, 4.941, 7.273], [5.818, 0.955, 5.325], [0.261, 7.661, 11.851], [1.825, 1.175, 6.18], [6.0, 8.528, 11.523], [1.164, 7.209, 6.391], [4.845, 2.131, 5.876], [5.746, 4.946, 5.64], [6.54, 3.627, 9.529], [6.743, 2.248, 11.708], [1.703, 10.051, 6.185], [0.911, 1.34, 10.258], [4.599, 7.96, 12.225], [8.097, 6.342, 11.607], [7.446, 4.859, 11.718], [5.318, 7.782, 7.514], [0.31, 5.913, 6.965], [3.46, 8.271, 5.839], [2.224, 4.333, 11.733], [8.858, 8.914, 8.664], [5.643, 9.071, 8.447], [2.862, 8.883, 10.69], [2.117, 8.838, 8.264], [7.311, 4.863, 5.175], [4.976, 3.59, 5.124], [1.847, 2.175, 7.468], [2.095, 8.552, 6.666], [9.41, 7.496, 9.224], [10.449, 9.13, 12.424], [7.725, 0.532, 9.884], [9.296, 1.217, 6.006], [6.547, 8.705, 17.002], [3.156, 3.913, 9.231], [4.357, 10.012, 8.765], [9.771, 6.56, 7.99], [8.271, 6.696, 10.04], [6.4, 3.652, 7.957], [5.002, 7.804, 5.914], [8.697, 2.614, 5.43], [0.175, 7.701, 10.228], [8.28, 0.032, 5.456], [10.302, 0.253, 9.794], [8.681, 0.59, 12.364], [3.546, 6.251, 10.508], [8.964, 0.025, 8.942], [7.354, 0.765, 11.462], [1.797, 7.221, 12.305], [6.719, 10.214, 5.861], [3.318, 1.574, 5.602], [5.481, 2.404, 7.386], [0.72, 1.22, 11.871], [10.221, 0.216, 12.678], [8.514, 4.124, 5.988], [2.312, 0.697, 9.753], [6.064, 8.851, 5.236], [6.383, 3.737, 11.121], [7.099, 7.514, 12.191], [1.253, 4.799, 7.697], [3.193, 7.51, 11.434], [5.975, 3.002, 22.872], [3.471, 3.086, 20.54], [7.44, 2.999, 24.265], [10.12, 3.026, 15.313], [4.774, 4.658, 20.967], [0.722, 6.502, 22.876], [0.723, 10.006, 22.872], [0.725, 3.005, 22.882], [8.698, 10.015, 22.675], [3.486, 8.256, 24.631], [4.527, 3.073, 16.004], [4.228, 3.724, 18.611], [0.02, 1.388, 17.148], [6.292, 4.748, 24.694], [3.45, 10.016, 22.676], [0.586, 1.115, 19.157], [1.678, 2.718, 19.796], [3.485, 4.754, 24.642], [4.862, 8.25, 23.166], [7.445, 6.499, 24.264], [2.243, 0.474, 15.944], [1.048, 8.255, 24.684], [8.701, 3.003, 22.683], [4.856, 1.252, 23.164], [3.423, 6.474, 20.586], [9.681, 7.886, 17.399], [9.823, 2.991, 18.972], [10.106, 1.255, 23.167], [3.294, 5.374, 15.745], [5.941, 8.078, 19.271], [8.354, 10.164, 20.64], [6.298, 8.25, 24.69], [8.569, 6.516, 20.579], [0.359, 8.383, 19.215], [7.445, 10.004, 24.261], [0.64, 4.57, 19.546], [5.692, 5.023, 14.119], [3.883, 8.757, 15.968], [2.195, 6.502, 24.261], [5.972, 10.001, 22.876], [2.193, 3.003, 24.27], [8.732, 4.754, 24.638], [2.192, 4.891, 20.782], [1.041, 1.252, 24.694], [9.887, 1.318, 20.978], [2.684, 0.632, 18.585], [7.278, 6.513, 18.93], [4.252, 9.219, 18.64], [8.732, 1.252, 24.64], [7.327, 3.261, 18.547], [2.149, 7.806, 20.052], [3.281, 9.953, 20.357], [6.289, 1.252, 24.69], [6.646, 10.199, 19.187], [3.483, 1.255, 24.638], [1.044, 4.756, 24.696], [10.11, 8.255, 23.163], [8.4, 2.949, 20.56], [6.112, 4.808, 19.136], [10.109, 4.752, 23.17], [9.576, 10.072, 19.033], [8.699, 6.505, 22.679], [8.737, 8.256, 24.632], [3.452, 6.5, 22.678], [2.194, 10.007, 24.26], [3.45, 3.007, 22.684], [4.857, 4.748, 23.17], [4.729, 6.457, 19.049], [5.974, 6.498, 22.879], [8.912, 2.818, 17.064], [1.663, 8.849, 17.6], [4.189, 1.236, 20.919], [0.9, 1.698, 15.326], [9.405, 6.522, 16.286], [3.112, 4.252, 17.099], [5.928, 4.099, 15.586], [1.956, 2.447, 14.172], [9.855, 4.64, 21.09], [-0.002, 0.459, 14.258], [6.31, 10.076, 11.932], [1.313, 10.076, 20.278], [7.373, 4.75, 20.737], [7.333, 1.364, 20.867], [7.477, 3.224, 15.558], [9.821, 8.278, 21.03], [1.44, 4.799, 13.83], [6.529, 10.45, 17.406], [5.952, 5.29, 16.918], [4.64, 8.276, 20.989], [10.224, 6.404, 19.376], [7.955, 6.78, 15.32], [4.98, 0.571, 16.876], [5.587, 7.343, 15.022], [2.03, 5.281, 18.138], [7.355, 8.284, 20.703], [9.597, 6.56, 12.3], [3.074, 9.822, 17.13], [7.868, 0.938, 16.793], [0.25, 6.464, 15.166], [9.34, 4.89, 17.116]]}, "run_times": ["melt and quench of 2 cells with the learned potential PET-MAD, 64 runs (172 atoms): 2,326 to 5,954 s each on 4 vCPUs (AMD EPYC, Intel Xeon).", "r²SCAN relaxation, 128 runs (172 atoms): 147 to 1,812 s each on 16 vCPUs (AMD EPYC, Intel Xeon).", "HSE06 single point, 4 runs (172 atoms): 486 to 867 s each on 16 vCPUs (AMD EPYC, Intel Xeon)."]}